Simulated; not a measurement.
{"material": "amorphous SiO₂/largely crystalline HfO₂ with an oxide layer of 75% Eu and 25% La", "family": "dipole layers between amorphous silica and largely crystalline hafnia", "design": {"dopant": "Eu", "codopant": "La", "share": 25}, "added_cations_1e14_per_cm2": {"Eu": 5.44, "La": 1.81}, "method": "Learned potentials made this structure. NEP89 quenched the two films, and PET-MAD relaxed them, and then, with every mass set to 25 u, melted the middle of the stack at 5000 K, held it at 3200 K for 4.5 ps, cooled it to 1400 K in 9 ps and then to 100 K, and relaxed it. r²SCAN in VASP at 420 eV (PAW, Γ point, dipole correction) then relaxed it for up to 12 steps, towards 0.12 eV/Å. Atoms tagged 0 stayed where the potentials put them, and those tagged 2 moved as one body. A threshold shift is the vacuum step of a blank, which is the same stack with a layer of HfO₂, less this stack's. The learned potential is poor for open 4f shells, so it melted Y in place of Eu, and only the DFT relaxation tells the two apart. There Eu is trivalent, with its 4f electrons held in the core, so their levels are left out of the gap. Our DFT code has no PAW file of Eu, Gd or Yb with 4f in the core, so VASP calculated these cells. The undoped ones are our DFT code's.", "check_against_measurements": "This method missed its check: for six elements, differences between mean shifts were 0.32 V off, where 0.25 was allowed and predicting no change gives 0.44. That supports a large change's direction, and not its size. The other quantities are unchecked. No measured shift was compared for Eu.", "limits": "There is no silicon channel, gate metal or fixed charge, and the layer was put at the interface by hand. The potentials have no explicit long-range electrostatics. PET-MAD's energies favour large dipoles more than r²SCAN's do, so it probably exaggerates differences between layers. The slab's free faces can set its gap. The melt's height is fixed by an assumed volume for each oxide, which the added thickness mostly repeats.", "note": "This is one small glass. Its step scatters from glass to glass by 0.6 to 1.2 V, depending on the layer, so only the mean of many is a prediction. A state's shares are of its weight inside VASP's PAW spheres, and another division would give other shares.", "zero_of_the_shifts": "The blank only adds HfO₂ to HfO₂, which should shift nothing, yet its vacuum step lies 0.26 ± 0.05 V from that of the stack with no layer, for an unknown cause. So the zero of these shifts is unsure by about that much, and those from the blank were mostly more negative than the measured ones.", "threshold_shift_of_all_cells_V": {"mean": -0.453, "standard_error": 0.068, "cells": 128, "mean_from_the_stack_with_no_layer": -0.188}, "r2SCAN": {"vacuum_step_hafnia_less_silica_eV": -0.965, "slab_gap_eV": 4.214, "highest_filled_state_shares": {"Si": 0.0, "O": 0.89, "Hf": 0.04, "Eu": 0.07, "La": 0.0}, "lowest_empty_state_shares": {"Si": 0.01, "O": 0.16, "Hf": 0.15, "Eu": 0.65, "La": 0.02}, "threshold_shift_V": -0.818, "largest_force_left_eV_per_angstrom": 0.3, "dopants": {"Eu": {"effective_coordination_number": 5.19, "oxygen_bond_angstrom": 2.311, "share_of_its_oxygens_on_Si": 0.55, "share_of_its_oxygens_on_Hf": 0.52}, "La": {"effective_coordination_number": 6.2, "oxygen_bond_angstrom": 2.427, "share_of_its_oxygens_on_Si": 0.42, "share_of_its_oxygens_on_Hf": 0.67}}, "Si_O_Si_bridges": 40, "oxygens_on_one_Si": 16, "O_O_bonds": 0}, "structure_from_the_learned_potentials": {"cell_angstrom": [10.5, 10.5, 29.0], "elements": "Si Si Si O O Si O Si O O O O O Si O Si O Si O O O Si O O Si O O O O O Si Si Si O Si Si O Si O O O O Si O Si O O O O O Si Si O O O Si Si O O O Si O O Si O O O O O O O O O O Hf O Hf Hf Hf O O Hf O O O O O O Hf Hf O Hf Hf O O Hf Hf O O Hf Hf Hf O O O Hf O Hf O Hf Hf O O O O O Hf O O Hf O O O O O O O O O O Hf O O O O O Hf O O Hf O O O Hf Eu O La O O O O Eu Eu O Eu O O O Eu O Eu La O O", "tags": "01111111100001010101110111110010001100111110011111000000000100001001011121112222112112211221212212122121211122121112112211112121121122212122222111111111111111111111", "positions_angstrom": [[6.223, 4.49, 6.432], [5.97, 4.244, 9.518], [9.262, 1.794, 10.361], [6.031, 4.231, 14.065], [9.029, 8.734, 12.095], [0.809, 5.523, 10.874], [0.905, 4.96, 9.345], [10.453, 7.936, 12.023], [10.37, 6.857, 10.802], [4.187, 0.811, 5.781], [7.568, 8.087, 5.883], [6.368, 3.982, 7.96], [7.666, 4.291, 5.684], [3.93, 5.745, 10.766], [9.73, 7.758, 7.364], [3.511, 0.412, 11.486], [4.166, 2.169, 7.975], [6.763, 10.262, 14.61], [9.373, 4.705, 7.618], [8.198, 1.552, 9.163], [3.775, 9.486, 12.114], [1.68, 0.399, 16.68], [4.89, 8.663, 6.236], [2.872, 10.498, 15.593], [7.512, 9.064, 11.749], [6.737, 5.659, 9.81], [4.516, 7.092, 10.041], [7.185, 10.349, 10.735], [3.679, 10.112, 8.075], [10.27, 10.38, 7.092], [7.475, 0.133, 9.113], [9.988, 9.17, 8.105], [6.169, 7.696, 6.692], [6.127, 0.39, 8.257], [6.117, 7.14, 9.737], [4.757, 5.248, 13.756], [9.416, 6.224, 5.334], [9.2, 7.764, 5.829], [0.245, 4.663, 12.126], [5.002, 6.714, 14.432], [2.293, 0.476, 10.415], [0.995, 9.068, 11.474], [1.04, 9.997, 10.161], [8.571, 9.499, 8.783], [10.389, 3.931, 8.631], [4.349, 4.544, 9.747], [9.783, 3.252, 9.962], [6.404, 3.177, 10.624], [2.38, 5.905, 11.184], [6.771, 9.566, 13.078], [9.216, 4.729, 5.988], [3.746, 9.859, 6.455], [6.428, 7.874, 8.315], [5.076, 3.48, 5.826], [2.205, 9.547, 5.914], [0.645, 10.102, 5.758], [0.906, 2.618, 6.089], [0.977, 9.071, 8.726], [0.717, 1.18, 5.286], [3.338, 4.49, 14.137], [3.995, 2.358, 6.355], [5.842, 6.102, 6.394], [2.51, 2.918, 5.963], [4.596, 0.791, 8.738], [4.692, 0.853, 10.364], [0.59, 2.769, 7.709], [10.373, 3.712, 5.412], [10.304, 0.559, 10.223], [10.183, 8.895, 5.063], [5.481, 9.472, 15.299], [6.767, 1.053, 18.004], [4.729, 5.521, 12.157], [9.85, 4.736, 22.114], [8.615, 8.751, 19.43], [6.348, 3.504, 15.939], [0.035, 6.745, 18.018], [1.101, 0.601, 22.408], [6.35, 8.509, 23.504], [2.846, 3.263, 23.507], [6.35, 9.983, 22.115], [4.942, 8.775, 19.988], [9.796, 2.19, 19.783], [6.35, 2.011, 21.922], [0.935, 5.942, 20.336], [3.066, 3.622, 18.693], [4.598, 1.966, 23.88], [1.1, 1.971, 23.88], [0.963, 0.832, 20.318], [6.541, 1.975, 19.764], [9.85, 3.265, 23.507], [2.851, 9.986, 22.121], [7.848, 4.874, 18.698], [6.347, 3.261, 23.506], [0.995, 3.28, 19.889], [1.1, 7.219, 23.88], [9.853, 8.514, 23.509], [1.618, 7.868, 17.283], [2.85, 2.013, 21.921], [1.407, 8.481, 19.547], [4.6, 0.599, 22.406], [4.598, 5.848, 22.4], [6.735, 7.912, 19.679], [6.353, 7.259, 21.918], [6.106, 3.655, 18.532], [8.096, 1.966, 23.878], [10.176, 7.545, 19.868], [6.624, 8.71, 17.772], [3.29, 7.704, 19.833], [8.101, 7.216, 23.873], [1.099, 5.852, 22.404], [4.478, 4.982, 18.469], [1.096, 4.413, 23.933], [8.076, 3.351, 20.053], [4.39, 5.986, 20.288], [0.157, 3.57, 14.423], [4.598, 4.407, 23.928], [10.119, 3.054, 16.379], [8.316, 3.007, 15.41], [9.856, 2.015, 21.923], [2.851, 8.512, 23.507], [2.5, 0.86, 18.02], [4.976, 5.082, 16.542], [8.244, 6.247, 20.151], [8.161, 0.818, 20.27], [8.098, 4.409, 23.929], [3.426, 8.553, 17.81], [9.852, 9.986, 22.12], [9.69, 4.066, 18.233], [6.218, 6.325, 18.55], [6.349, 4.733, 22.115], [1.178, 4.857, 18.602], [8.047, 9.976, 15.513], [4.601, 7.214, 23.873], [2.849, 7.263, 21.92], [9.861, 7.265, 21.921], [9.744, 1.525, 17.846], [8.099, 5.848, 22.402], [1.08, 4.523, 16.565], [2.847, 4.735, 22.118], [8.1, 0.598, 22.407], [4.602, 9.656, 23.932], [8.099, 9.658, 23.932], [1.102, 9.661, 23.937], [2.581, 1.918, 19.775], [3.156, 2.249, 14.742], [0.47, 7.274, 13.369], [3.544, 8.618, 14.178], [0.66, 9.66, 16.918], [7.582, 5.197, 16.663], [3.757, 1.546, 12.639], [1.146, 1.728, 15.916], [8.47, 10.186, 17.643], [1.322, 5.464, 14.403], [2.117, 7.236, 15.508], [6.225, 6.955, 16.373], [4.76, 2.28, 16.1], [4.582, 1.253, 20.05], [8.645, 1.926, 11.872], [6.234, 1.61, 12.021], [6.486, 1.314, 14.188], [9.033, 3.625, 13.191], [4.778, 10.432, 17.496], [6.816, 7.865, 10.989], [2.742, 6.239, 18.306]]}, "structure_after_r2SCAN": {"cell_angstrom": [10.5, 10.5, 29.0], "elements": "Si Si Si O O Si O Si O O O O O Si O Si O Si O O O Si O O Si O O O O O Si Si Si O Si Si O Si O O O O Si O Si O O O O O Si Si O O O Si Si O O O Si O O Si O O O O O O O O O O Hf O Hf Hf Hf O O Hf O O O O O O Hf Hf O Hf Hf O O Hf Hf O O Hf Hf Hf O O O Hf O Hf O Hf Hf O O O O O Hf O O Hf O O O O O O O O O O Hf O O O O O Hf O O Hf O O O Hf Eu O La O O O O Eu Eu O Eu O O O Eu O Eu La O O", "tags": "01111111100001010101110111110010001100111110011111000000000100001001011121112222112112211221212212122121211122121112112211112121121122212122222111111111111111111111", "positions_angstrom": [[6.223, 4.49, 6.432], [5.998, 4.257, 9.508], [9.28, 1.804, 10.339], [6.342, 4.132, 13.869], [9.0, 8.71, 11.901], [0.857, 5.548, 10.791], [0.962, 4.951, 9.284], [10.439, 7.948, 11.952], [10.478, 6.909, 10.686], [4.187, 0.811, 5.781], [7.568, 8.087, 5.883], [6.368, 3.982, 7.96], [7.666, 4.291, 5.684], [3.969, 5.703, 10.716], [9.73, 7.758, 7.364], [3.55, 0.451, 11.454], [4.166, 2.169, 7.975], [7.05, 10.272, 14.556], [9.373, 4.705, 7.618], [8.244, 1.57, 9.106], [3.874, 9.503, 11.992], [1.949, 0.36, 16.476], [4.89, 8.663, 6.236], [3.155, 10.456, 15.428], [7.489, 9.103, 11.65], [6.73, 5.695, 9.782], [4.452, 7.058, 9.938], [7.188, 10.396, 10.673], [3.679, 10.112, 8.075], [10.27, 10.38, 7.092], [7.495, 0.164, 9.07], [9.988, 9.17, 8.105], [6.169, 7.696, 6.692], [6.127, 0.39, 8.257], [6.066, 7.154, 9.719], [5.101, 5.232, 13.609], [9.416, 6.224, 5.334], [9.2, 7.764, 5.829], [0.264, 4.703, 12.023], [5.453, 6.717, 14.191], [2.303, 0.504, 10.42], [1.005, 9.096, 11.487], [1.056, 10.012, 10.16], [8.571, 9.499, 8.783], [10.389, 3.931, 8.631], [4.36, 4.497, 9.697], [9.784, 3.276, 9.96], [6.49, 3.207, 10.59], [2.434, 5.835, 11.232], [6.847, 9.698, 13.0], [9.216, 4.729, 5.988], [3.746, 9.859, 6.455], [6.428, 7.874, 8.315], [5.076, 3.48, 5.826], [2.205, 9.547, 5.914], [0.645, 10.102, 5.758], [0.906, 2.618, 6.089], [0.977, 9.071, 8.726], [0.717, 1.18, 5.286], [3.652, 4.559, 14.008], [3.995, 2.358, 6.355], [5.842, 6.102, 6.394], [2.51, 2.918, 5.963], [4.596, 0.791, 8.738], [4.709, 0.917, 10.342], [0.59, 2.769, 7.709], [10.373, 3.712, 5.412], [10.324, 0.575, 10.196], [10.183, 8.895, 5.063], [5.803, 9.459, 15.259], [7.143, 1.156, 17.673], [4.916, 5.51, 12.013], [10.274, 4.777, 21.803], [8.997, 8.723, 19.227], [6.615, 3.395, 15.853], [0.445, 6.708, 17.721], [1.524, 0.642, 22.096], [6.773, 8.551, 23.193], [3.269, 3.304, 23.196], [6.773, 10.025, 21.804], [5.29, 8.791, 19.725], [10.211, 2.28, 19.533], [6.773, 2.052, 21.611], [1.395, 5.972, 20.038], [3.529, 3.679, 18.484], [5.021, 2.008, 23.568], [1.523, 2.013, 23.568], [1.38, 0.893, 20.044], [6.962, 2.03, 19.45], [10.273, 3.306, 23.196], [3.274, 10.027, 21.81], [8.27, 4.921, 18.387], [6.77, 3.303, 23.195], [1.429, 3.321, 19.62], [1.523, 7.261, 23.569], [10.276, 8.555, 23.197], [1.98, 7.862, 17.003], [3.274, 2.055, 21.61], [1.768, 8.476, 19.267], [5.023, 0.641, 22.095], [5.021, 5.889, 22.089], [7.101, 7.916, 19.444], [6.776, 7.301, 21.606], [6.529, 3.7, 18.171], [8.519, 2.008, 23.567], [10.566, 7.519, 19.569], [6.996, 8.776, 17.617], [3.65, 7.713, 19.546], [8.524, 7.258, 23.562], [1.522, 5.894, 22.093], [4.894, 5.05, 18.17], [1.519, 4.455, 23.622], [8.462, 3.399, 19.743], [4.817, 6.038, 19.986], [0.342, 3.58, 14.256], [5.022, 4.449, 23.617], [10.449, 3.045, 16.196], [8.588, 2.947, 15.398], [10.279, 2.057, 21.612], [3.274, 8.553, 23.195], [2.789, 0.944, 17.758], [5.422, 5.106, 16.26], [8.659, 6.249, 19.874], [8.564, 0.871, 19.959], [8.521, 4.45, 23.618], [3.759, 8.571, 17.547], [10.276, 10.027, 21.809], [10.131, 4.109, 18.01], [6.645, 6.343, 18.28], [6.772, 4.774, 21.803], [1.63, 4.852, 18.317], [8.379, 9.809, 15.298], [5.024, 7.256, 23.562], [3.272, 7.304, 21.609], [10.284, 7.307, 21.61], [10.156, 1.569, 17.661], [8.522, 5.889, 22.091], [1.602, 4.344, 16.322], [3.27, 4.777, 21.807], [8.523, 0.639, 22.096], [5.025, 9.698, 23.62], [8.522, 9.699, 23.621], [1.525, 9.703, 23.626], [2.988, 1.974, 19.5], [3.278, 2.398, 14.72], [0.276, 7.225, 13.32], [3.95, 8.641, 14.039], [0.943, 9.621, 16.768], [8.086, 5.275, 16.389], [3.838, 1.563, 12.621], [1.307, 1.604, 15.648], [8.898, 10.207, 17.46], [1.521, 5.491, 14.087], [2.41, 7.285, 15.194], [6.735, 7.043, 16.084], [4.966, 2.32, 16.039], [5.002, 1.301, 19.727], [8.686, 1.929, 11.85], [6.286, 1.673, 12.076], [6.76, 1.352, 14.279], [9.023, 3.705, 13.163], [5.097, 10.459, 17.374], [6.655, 7.921, 11.002], [3.16, 6.257, 17.984]]}, "run_times": ["melt and quench of 2 cells with the learned potential PET-MAD, 64 runs (164 atoms): 1,841 to 7,386 s each on 4 vCPUs (AMD EPYC, Intel Xeon).", "r²SCAN relaxation in VASP, 128 runs (164 atoms): 1,684 to 7,032 s each on 16 vCPUs (AMD EPYC, Intel Xeon).", "HSE06 single point in VASP, 4 runs (164 atoms): 1,469 to 5,395 s each on 16 vCPUs (AMD EPYC, Intel Xeon)."]}